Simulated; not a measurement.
{"material": "amorphous Sm₀.₆Y₀.₄O₁.₅ on GaN", "family": "amorphous insulators on GaN and silicon carbide", "design": {"channel": "GaN", "host": "Sm", "guest": "Y", "share": 0.4, "nitrogen": 0}, "what": "one periodic stack of amorphous Sm₀.₆Y₀.₄O₁.₅ and GaN(0001), with two interfaces", "formula": "Ga120Sm24Y16H18N120O69", "method": "Quenched from the melt with the learned potential PET-MAD, and partly relaxed in r²SCAN (our DFT code) with the channel's inner planes held. The barriers use this stack's line-up, HSE06 edges for the channel, and dielectric-dependent PBE0 edges for the vibrating glass. The channel is two mirrored halves, whose backs are capped with hydrogen and face each other across a gap.", "check_against_measurements": {"summary": "Barriers for holes were compared with 18 photoemission values from three groups, mostly of simple oxides on GaN. A change of insulator within one group's values was 0.63 eV off, against 1.03 eV for predicting no change, but among the metal oxides alone it was hardly better than predicting no change. Barriers for electrons failed the same check (1.6 eV off, no better than no change), and oxynitrides, the interface's own dipole and the other properties are unchecked.", "properties": {"barrier for holes": {"bar": "missed, with an error in a change of 0.63 eV, where 0.5 was allowed and predicting no change gives 1.03", "least_change_taken_as_resolved": "0.65 eV"}}, "failed": {"barrier for electrons": "an error in a change of 1.63 eV, against a bar of 0.50 and 1.60 for predicting no change"}}, "caveats": ["The learned potential treated Sm as Y. DFT has Sm with its 4f shell in the core, so the edges leave out any 4f levels.", "The hybrid's gaps of these glasses can miss those of real films by about 2 eV either way. Silica's is 9.9 eV against a measured 8.9 (Afanas'ev and Stesmans, 2000), and MgO's barriers on GaN are 2.3 eV for holes and 0.1 for electrons, against a measured 1.2 and 2.8 (Supardan and colleagues, 2019)."], "caution": "Some of these results are doubtful; see the notes after them.", "quench_ps": 13.8, "barriers_ev": {"electrons": 1.185, "holes": 0.817}, "r2scan_gap_at_one_k_point_ev": 2.388, "largest_force_left_ev_angstrom": 0.293, "structure_from_learned_potential": {"lattice_angstrom": [[9.567, 5.524, 0.0], [-9.567, 5.524, 0.0], [0.0, 0.0, 45.918]], "sites_fractional": [["Ga", 0.0031, 0.4981, 0.6126], ["Ga", 0.173, 0.8366, 0.6119], ["Ga", 0.0056, 0.0026, 0.6117], ["Ga", 0.1701, 0.3328, 0.6125], ["Ga", 0.3346, 0.6614, 0.6133], ["Ga", 0.3414, 0.1775, 0.611], ["Ga", 0.5045, 0.5029, 0.6124], ["Ga", 0.6665, 0.8323, 0.602], ["Ga", 0.4999, 0.0047, 0.6081], ["Ga", 0.6705, 0.3439, 0.6136], ["Ga", 0.8428, 0.6709, 0.6125], ["Ga", 0.8321, 0.1682, 0.6112], ["N", 0.171, 0.6675, 0.5986], ["N", 0.3326, 0.0044, 0.5963], ["N", 0.1683, 0.1683, 0.5969], ["N", 0.3367, 0.4999, 0.5976], ["N", 0.4984, 0.8319, 0.5967], ["N", 0.5074, 0.3415, 0.5967], ["N", 0.6735, 0.6683, 0.597], ["N", 0.8355, 0.0013, 0.5974], ["N", 0.6694, 0.1739, 0.5973], ["N", 0.8395, 0.5035, 0.5978], ["N", 0.0058, 0.8366, 0.5975], ["N", 0.0017, 0.3319, 0.5977], ["Ga", 0.1669, 0.6666, 0.5554], ["Ga", 0.3318, 0.0006, 0.5542], ["Ga", 0.1673, 0.1675, 0.5548], ["Ga", 0.3336, 0.4996, 0.5552], ["Ga", 0.4971, 0.8324, 0.5535], ["Ga", 0.5013, 0.3342, 0.5547], ["Ga", 0.6674, 0.6638, 0.5538], ["Ga", 0.8362, 0.0026, 0.5537], ["Ga", 0.6677, 0.1692, 0.5547], ["Ga", 0.834, 0.4998, 0.5553], ["Ga", 0.0009, 0.8335, 0.555], ["Ga", 0.0011, 0.3339, 0.5551], ["N", 0.0, 0.5, 0.5405], ["N", 0.1667, 0.8333, 0.5405], ["N", 0.0, 0.0, 0.5405], ["N", 0.1667, 0.3333, 0.5405], ["N", 0.3333, 0.6667, 0.5405], ["N", 0.3333, 0.1667, 0.5405], ["N", 0.5, 0.5, 0.5405], ["N", 0.6667, 0.8333, 0.5405], ["N", 0.5, 0.0, 0.5405], ["N", 0.6667, 0.3333, 0.5405], ["N", 0.8333, 0.6667, 0.5405], ["N", 0.8333, 0.1667, 0.5405], ["Ga", 0.0, 0.5, 0.4979], ["Ga", 0.1667, 0.8333, 0.4979], ["Ga", 0.0, 0.0, 0.4979], ["Ga", 0.1667, 0.3333, 0.4979], ["Ga", 0.3333, 0.6667, 0.4979], ["Ga", 0.3333, 0.1667, 0.4979], ["Ga", 0.5, 0.5, 0.4979], ["Ga", 0.6667, 0.8333, 0.4979], ["Ga", 0.5, 0.0, 0.4979], ["Ga", 0.6667, 0.3333, 0.4979], ["Ga", 0.8333, 0.6667, 0.4979], ["Ga", 0.8333, 0.1667, 0.4979], ["N", 0.1667, 0.6667, 0.484], ["N", 0.3333, 1.0, 0.484], ["N", 0.1667, 0.1667, 0.484], ["N", 0.3333, 0.5, 0.484], ["N", 0.5, 0.8333, 0.484], ["N", 0.5, 0.3333, 0.484], ["N", 0.6667, 0.6667, 0.484], ["N", 0.8333, 1.0, 0.484], ["N", 0.6667, 0.1667, 0.484], ["N", 0.8333, 0.5, 0.484], ["N", 0.0, 0.8333, 0.484], ["N", 1.0, 0.3333, 0.484], ["Ga", 0.1667, 0.6667, 0.4414], ["Ga", 0.3333, 1.0, 0.4414], ["Ga", 0.1667, 0.1667, 0.4414], ["Ga", 0.3333, 0.5, 0.4414], ["Ga", 0.5, 0.8333, 0.4414], ["Ga", 0.5, 0.3333, 0.4414], ["Ga", 0.6667, 0.6667, 0.4414], ["Ga", 0.8333, 1.0, 0.4414], ["Ga", 0.6667, 0.1667, 0.4414], ["Ga", 0.8333, 0.5, 0.4414], ["Ga", 0.0, 0.8333, 0.4414], ["Ga", 1.0, 0.3333, 0.4414], ["N", 0.0, 0.5, 0.4274], ["N", 0.1667, 0.8333, 0.4274], ["N", 0.0, 0.0, 0.4274], ["N", 0.1667, 0.3333, 0.4274], ["N", 0.3333, 0.6667, 0.4274], ["N", 0.3333, 0.1667, 0.4274], ["N", 0.5, 0.5, 0.4274], ["N", 0.6667, 0.8333, 0.4274], ["N", 0.5, 0.0, 0.4274], ["N", 0.6667, 0.3333, 0.4274], ["N", 0.8333, 0.6667, 0.4274], ["N", 0.8333, 0.1667, 0.4274], ["Ga", 0.0, 0.5, 0.3848], ["Ga", 0.1667, 0.8333, 0.3848], ["Ga", 0.0, 0.0, 0.3848], ["Ga", 0.1667, 0.3333, 0.3848], ["Ga", 0.3333, 0.6667, 0.3848], ["Ga", 0.3333, 0.1667, 0.3848], ["Ga", 0.5, 0.5, 0.3848], ["Ga", 0.6667, 0.8333, 0.3848], ["Ga", 0.5, 0.0, 0.3848], ["Ga", 0.6667, 0.3333, 0.3848], ["Ga", 0.8333, 0.6667, 0.3848], ["Ga", 0.8333, 0.1667, 0.3848], ["N", 0.1667, 0.6667, 0.3709], ["N", 0.3333, 1.0, 0.3709], ["N", 0.1667, 0.1667, 0.3709], ["N", 0.3333, 0.5, 0.3709], ["N", 0.5, 0.8333, 0.3709], ["N", 0.5, 0.3333, 0.3709], ["N", 0.6667, 0.6667, 0.3709], ["N", 0.8333, 1.0, 0.3709], ["N", 0.6667, 0.1667, 0.3709], ["N", 0.8333, 0.5, 0.3709], ["N", 0.0, 0.8333, 0.3709], ["N", 1.0, 0.3333, 0.3709], ["H", 0.3333, 1.0, 0.3486], ["H", 0.1667, 0.1667, 0.3486], ["H", 0.3333, 0.5, 0.3486], ["H", 0.5, 0.8333, 0.3486], ["H", 0.6667, 0.6667, 0.3486], ["H", 0.6667, 0.1667, 0.3486], ["H", 0.8333, 0.5, 0.3486], ["H", 0.0, 0.8333, 0.3486], ["H", 1.0, 0.3333, 0.3486], ["Ga", 0.0013, 0.5015, 0.0004], ["Ga", 0.1627, 0.8321, 0.9971], ["Ga", 0.9989, 0.0009, 0.0001], ["Ga", 0.1636, 0.3306, 0.008], ["Ga", 0.3291, 0.6653, 0.9968], ["Ga", 0.3346, 0.1688, 0.998], ["Ga", 0.4949, 0.5074, 0.0036], ["Ga", 0.6716, 0.8311, 0.9997], ["Ga", 0.4977, 0.9914, 0.9993], ["Ga", 0.6652, 0.3218, 0.9996], ["Ga", 0.8111, 0.6415, 0.0029], ["Ga", 0.8305, 0.1665, 0.9984], ["N", 0.1673, 0.6702, 0.0131], ["N", 0.3295, 0.999, 0.0121], ["N", 0.1678, 0.1648, 0.0144], ["N", 0.3242, 0.5007, 0.0156], ["N", 0.4991, 0.8239, 0.0132], ["N", 0.5012, 0.3359, 0.0127], ["N", 0.6632, 0.6668, 0.0169], ["N", 0.8337, 0.0024, 0.0137], ["N", 0.6631, 0.158, 0.0144], ["N", 0.8301, 0.4868, 0.0153], ["N", 0.989, 0.8236, 0.0116], ["N", 0.9968, 0.3315, 0.0141], ["Ga", 0.1678, 0.668, 0.0558], ["Ga", 0.3329, 0.9995, 0.0554], ["Ga", 0.1673, 0.1648, 0.0575], ["Ga", 0.3334, 0.5024, 0.0579], ["Ga", 0.4999, 0.8316, 0.0557], ["Ga", 0.5007, 0.3332, 0.056], ["Ga", 0.667, 0.668, 0.0582], ["Ga", 0.8329, 0.0004, 0.0562], ["Ga", 0.6661, 0.1653, 0.0564], ["Ga", 0.8328, 0.4978, 0.0572], ["Ga", 0.9991, 0.8317, 0.0555], ["Ga", 0.9974, 0.3329, 0.0573], ["N", 0.0, 0.5, 0.0705], ["N", 0.1667, 0.8333, 0.0705], ["N", 0.0, 0.0, 0.0705], ["N", 0.1667, 0.3333, 0.0705], ["N", 0.3333, 0.6667, 0.0705], ["N", 0.3333, 0.1667, 0.0705], ["N", 0.5, 0.5, 0.0705], ["N", 0.6667, 0.8333, 0.0705], ["N", 0.5, 0.0, 0.0705], ["N", 0.6667, 0.3333, 0.0705], ["N", 0.8333, 0.6667, 0.0705], ["N", 0.8333, 0.1667, 0.0705], ["Ga", 0.0, 0.5, 0.1131], ["Ga", 0.1667, 0.8333, 0.1131], ["Ga", 0.0, 0.0, 0.1131], ["Ga", 0.1667, 0.3333, 0.1131], ["Ga", 0.3333, 0.6667, 0.1131], ["Ga", 0.3333, 0.1667, 0.1131], ["Ga", 0.5, 0.5, 0.1131], ["Ga", 0.6667, 0.8333, 0.1131], ["Ga", 0.5, 0.0, 0.1131], ["Ga", 0.6667, 0.3333, 0.1131], ["Ga", 0.8333, 0.6667, 0.1131], ["Ga", 0.8333, 0.1667, 0.1131], ["N", 0.1667, 0.6667, 0.1271], ["N", 0.3333, 1.0, 0.1271], ["N", 0.1667, 0.1667, 0.1271], ["N", 0.3333, 0.5, 0.1271], ["N", 0.5, 0.8333, 0.1271], ["N", 0.5, 0.3333, 0.1271], ["N", 0.6667, 0.6667, 0.1271], ["N", 0.8333, 1.0, 0.1271], ["N", 0.6667, 0.1667, 0.1271], ["N", 0.8333, 0.5, 0.1271], ["N", 0.0, 0.8333, 0.1271], ["N", 1.0, 0.3333, 0.1271], ["Ga", 0.1667, 0.6667, 0.1697], ["Ga", 0.3333, 1.0, 0.1697], ["Ga", 0.1667, 0.1667, 0.1697], ["Ga", 0.3333, 0.5, 0.1697], ["Ga", 0.5, 0.8333, 0.1697], ["Ga", 0.5, 0.3333, 0.1697], ["Ga", 0.6667, 0.6667, 0.1697], ["Ga", 0.8333, 1.0, 0.1697], ["Ga", 0.6667, 0.1667, 0.1697], ["Ga", 0.8333, 0.5, 0.1697], ["Ga", 0.0, 0.8333, 0.1697], ["Ga", 1.0, 0.3333, 0.1697], ["N", 0.0, 0.5, 0.1836], ["N", 0.1667, 0.8333, 0.1836], ["N", 0.0, 0.0, 0.1836], ["N", 0.1667, 0.3333, 0.1836], ["N", 0.3333, 0.6667, 0.1836], ["N", 0.3333, 0.1667, 0.1836], ["N", 0.5, 0.5, 0.1836], ["N", 0.6667, 0.8333, 0.1836], ["N", 0.5, 0.0, 0.1836], ["N", 0.6667, 0.3333, 0.1836], ["N", 0.8333, 0.6667, 0.1836], ["N", 0.8333, 0.1667, 0.1836], ["Ga", 0.0, 0.5, 0.2262], ["Ga", 0.1667, 0.8333, 0.2262], ["Ga", 0.0, 0.0, 0.2262], ["Ga", 0.1667, 0.3333, 0.2262], ["Ga", 0.3333, 0.6667, 0.2262], ["Ga", 0.3333, 0.1667, 0.2262], ["Ga", 0.5, 0.5, 0.2262], ["Ga", 0.6667, 0.8333, 0.2262], ["Ga", 0.5, 0.0, 0.2262], ["Ga", 0.6667, 0.3333, 0.2262], ["Ga", 0.8333, 0.6667, 0.2262], ["Ga", 0.8333, 0.1667, 0.2262], ["N", 0.1667, 0.6667, 0.2402], ["N", 0.3333, 1.0, 0.2402], ["N", 0.1667, 0.1667, 0.2402], ["N", 0.3333, 0.5, 0.2402], ["N", 0.5, 0.8333, 0.2402], ["N", 0.5, 0.3333, 0.2402], ["N", 0.6667, 0.6667, 0.2402], ["N", 0.8333, 1.0, 0.2402], ["N", 0.6667, 0.1667, 0.2402], ["N", 0.8333, 0.5, 0.2402], ["N", 0.0, 0.8333, 0.2402], ["N", 1.0, 0.3333, 0.2402], ["H", 0.3333, 1.0, 0.2624], ["H", 0.1667, 0.1667, 0.2624], ["H", 0.3333, 0.5, 0.2624], ["H", 0.5, 0.8333, 0.2624], ["H", 0.6667, 0.6667, 0.2624], ["H", 0.6667, 0.1667, 0.2624], ["H", 0.8333, 0.5, 0.2624], ["H", 0.0, 0.8333, 0.2624], ["H", 1.0, 0.3333, 0.2624], ["O", 0.3122, 0.6622, 0.956], ["Y", 0.3872, 0.8372, 0.6776], ["O", 0.4984, 0.9601, 0.9611], ["O", 0.3422, 0.0139, 0.9042], ["O", 0.3942, 0.7652, 0.8717], ["O", 0.1399, 0.4599, 0.8436], ["O", 0.7534, 0.5816, 0.9646], ["Sm", 0.5986, 0.8377, 0.7344], ["Sm", 0.8246, 0.2153, 0.7446], ["O", 0.8611, 0.6104, 0.7157], ["Y", 0.8442, 0.9728, 0.794], ["Y", 0.0364, 0.4022, 0.8002], ["Sm", 0.6602, 0.2619, 0.8573], ["O", 0.477, 0.5384, 0.9656], ["O", 0.5062, 0.4217, 0.7151], ["O", 0.5795, 0.797, 0.8176], ["O", 0.29, 0.8046, 0.8163], ["O", 0.35, 0.6572, 0.6536], ["O", 0.4864, 0.0011, 0.647], ["O", 0.1739, 0.3401, 0.6524], ["O", 0.9565, 0.9178, 0.9088], ["Sm", 0.2014, 0.0359, 0.672], ["O", 0.733, 0.7584, 0.867], ["Y", 0.4939, 0.9475, 0.7943], ["O", 0.0068, 0.5071, 0.9608], ["O", 0.9741, 0.5726, 0.807], ["O", 0.7397, 0.7774, 0.7018], ["Y", 0.9894, 0.2711, 0.8705], ["Sm", 0.9952, 0.3103, 0.6793], ["O", 0.9916, 0.446, 0.7553], ["Sm", 0.6332, 0.1696, 0.6751], ["O", 0.8672, 0.3183, 0.8397], ["Y", 0.2576, 0.9084, 0.739], ["O", 0.0131, 0.0132, 0.9603], ["O", 0.8831, 0.0528, 0.8484], ["O", 0.1286, 0.0006, 0.717], ["O", 0.7718, 0.1964, 0.8975], ["Sm", 0.5068, 0.7037, 0.9341], ["Y", 0.3184, 0.9145, 0.8596], ["Sm", 0.3984, 0.3545, 0.8746], ["Sm", 0.973, 0.9176, 0.8596], ["O", 0.4214, 0.071, 0.707], ["O", 0.351, 0.2057, 0.65], ["O", 0.2004, 0.7308, 0.7074], ["O", 0.7326, 0.7897, 0.7628], ["O", 0.6081, 0.3412, 0.9023], ["O", 0.9125, 0.6178, 0.9142], ["Y", 0.1107, 0.1781, 0.7428], ["Y", 0.671, 0.6314, 0.8215], ["O", 0.6315, 0.5064, 0.7813], ["O", 0.5161, 0.5303, 0.9085], ["Sm", 0.538, 0.3998, 0.9455], ["O", 0.8434, 0.1859, 0.9584], ["O", 0.1826, 0.8405, 0.6533], ["O", 0.816, 0.1476, 0.6515], ["Sm", 0.9189, 0.7753, 0.9463], ["Y", 0.1428, 0.6535, 0.929], ["Sm", 0.846, 0.5238, 0.7627], ["Y", 0.1901, 0.0674, 0.9246], ["O", 0.6738, 0.3619, 0.6537], ["O", 0.5276, 0.5363, 0.6517], ["O", 0.6091, 0.9505, 0.6946], ["O", 0.7125, 0.8278, 0.9597], ["Y", 0.7278, 0.5888, 0.8908], ["O", 0.0272, 0.9933, 0.7711], ["O", 0.5521, 0.0376, 0.8425], ["Sm", 0.2173, 0.5865, 0.741], ["O", 0.3417, 0.201, 0.9581], ["O", 0.4233, 0.6272, 0.7213], ["O", 0.1834, 0.2129, 0.8915], ["O", 0.9756, 0.2041, 0.7777], ["O", 0.9204, 0.1027, 0.7126], ["Sm", 0.8424, 0.3729, 0.9302], ["O", 0.8591, 0.675, 0.6523], ["O", 0.6914, 0.2977, 0.7588], ["O", 0.0098, 0.4882, 0.6531], ["Sm", 0.0135, 0.651, 0.6781], ["O", 0.887, 0.8073, 0.8174], ["Y", 0.3489, 0.6305, 0.8306], ["O", 0.3283, 0.28, 0.7632], ["Sm", 0.81, 0.963, 0.6764], ["O", 0.7529, 0.5045, 0.8516], ["O", 0.2734, 0.5224, 0.783], ["O", 0.6479, 0.285, 0.9594], ["Sm", 0.912, 0.8274, 0.7352], ["O", 0.393, 0.8206, 0.754], ["Sm", 0.3256, 0.1787, 0.8062], ["Y", 0.3513, 0.4801, 0.6805], ["O", 0.6859, 0.0142, 0.7681], ["O", 0.8121, 0.2924, 0.7024], ["Sm", 0.5483, 0.0772, 0.9243], ["O", 0.0832, 0.775, 0.8614], ["O", 0.1778, 0.0103, 0.8315], ["O", 0.6271, 0.9152, 0.9112], ["O", 0.4552, 0.2386, 0.8445], ["Sm", 0.4956, 0.2416, 0.74], ["Sm", 0.4629, 0.5064, 0.757], ["Sm", 0.6378, 0.902, 0.8621], ["O", 0.1333, 0.8245, 0.9563], ["Sm", 0.6829, 0.5489, 0.6825], ["O", 0.3839, 0.0637, 0.7761], ["Sm", 0.0831, 0.8076, 0.805], ["Y", 0.9812, 0.5527, 0.8556], ["O", 0.0293, 0.4618, 0.899], ["Y", 0.8328, 0.0174, 0.9328], ["O", 0.448, 0.5011, 0.84], ["O", 0.1666, 0.3858, 0.7143], ["O", 0.0518, 0.757, 0.7587], ["O", 0.0028, 0.0024, 0.652]]}, "structure_after_r2scan": {"lattice_angstrom": [[9.567, 5.524, 0.0], [-9.567, 5.524, 0.0], [0.0, 0.0, 45.918]], "sites_fractional": [["Ga", 0.0058, 0.5019, 0.6117], ["Ga", 0.1744, 0.8404, 0.6115], ["Ga", 0.0061, 0.0043, 0.6112], ["Ga", 0.1731, 0.3333, 0.6134], ["Ga", 0.335, 0.6648, 0.6131], ["Ga", 0.3513, 0.1767, 0.6103], ["Ga", 0.5041, 0.5059, 0.612], ["Ga", 0.6675, 0.8335, 0.6019], ["Ga", 0.5014, 0.0018, 0.6089], ["Ga", 0.674, 0.3498, 0.6126], ["Ga", 0.8437, 0.675, 0.6121], ["Ga", 0.8318, 0.1705, 0.6113], ["N", 0.1724, 0.6711, 0.5981], ["N", 0.3371, 0.0033, 0.5957], ["N", 0.1755, 0.17, 0.5978], ["N", 0.3354, 0.5012, 0.5976], ["N", 0.4993, 0.8311, 0.596], ["N", 0.5096, 0.346, 0.5962], ["N", 0.674, 0.6695, 0.5967], ["N", 0.8362, 0.0037, 0.5972], ["N", 0.6685, 0.1755, 0.5975], ["N", 0.8432, 0.5087, 0.5972], ["N", 0.0071, 0.8396, 0.5969], ["N", 0.0044, 0.3332, 0.5981], ["Ga", 0.1673, 0.6674, 0.5554], ["Ga", 0.3326, 0.0002, 0.5541], ["Ga", 0.1686, 0.168, 0.5553], ["Ga", 0.3332, 0.4997, 0.5553], ["Ga", 0.497, 0.8323, 0.5534], ["Ga", 0.5015, 0.3349, 0.5545], ["Ga", 0.6675, 0.6639, 0.5538], ["Ga", 0.8362, 0.0029, 0.5537], ["Ga", 0.6671, 0.169, 0.555], ["Ga", 0.8346, 0.5008, 0.5551], ["Ga", 0.0011, 0.8339, 0.5549], ["Ga", 0.0016, 0.3341, 0.5553], ["N", 0.0, 0.5, 0.5405], ["N", 0.1667, 0.8333, 0.5405], ["N", 0.0, 0.0, 0.5405], ["N", 0.1667, 0.3333, 0.5405], ["N", 0.3333, 0.6667, 0.5405], ["N", 0.3333, 0.1667, 0.5405], ["N", 0.5, 0.5, 0.5405], ["N", 0.6667, 0.8333, 0.5405], ["N", 0.5, 0.0, 0.5405], ["N", 0.6667, 0.3333, 0.5405], ["N", 0.8333, 0.6667, 0.5405], ["N", 0.8333, 0.1667, 0.5405], ["Ga", 0.0, 0.5, 0.4979], ["Ga", 0.1667, 0.8333, 0.4979], ["Ga", 0.0, 0.0, 0.4979], ["Ga", 0.1667, 0.3333, 0.4979], ["Ga", 0.3333, 0.6667, 0.4979], ["Ga", 0.3333, 0.1667, 0.4979], ["Ga", 0.5, 0.5, 0.4979], ["Ga", 0.6667, 0.8333, 0.4979], ["Ga", 0.5, 0.0, 0.4979], ["Ga", 0.6667, 0.3333, 0.4979], ["Ga", 0.8333, 0.6667, 0.4979], ["Ga", 0.8333, 0.1667, 0.4979], ["N", 0.1667, 0.6667, 0.484], ["N", 0.3333, 1.0, 0.484], ["N", 0.1667, 0.1667, 0.484], ["N", 0.3333, 0.5, 0.484], ["N", 0.5, 0.8333, 0.484], ["N", 0.5, 0.3333, 0.484], ["N", 0.6667, 0.6667, 0.484], ["N", 0.8333, 1.0, 0.484], ["N", 0.6667, 0.1667, 0.484], ["N", 0.8333, 0.5, 0.484], ["N", 0.0, 0.8333, 0.484], ["N", 1.0, 0.3333, 0.484], ["Ga", 0.1667, 0.6667, 0.4414], ["Ga", 0.3333, 1.0, 0.4414], ["Ga", 0.1667, 0.1667, 0.4414], ["Ga", 0.3333, 0.5, 0.4414], ["Ga", 0.5, 0.8333, 0.4414], ["Ga", 0.5, 0.3333, 0.4414], ["Ga", 0.6667, 0.6667, 0.4414], ["Ga", 0.8333, 1.0, 0.4414], ["Ga", 0.6667, 0.1667, 0.4414], ["Ga", 0.8333, 0.5, 0.4414], ["Ga", 0.0, 0.8333, 0.4414], ["Ga", 1.0, 0.3333, 0.4414], ["N", 0.0, 0.5, 0.4274], ["N", 0.1667, 0.8333, 0.4274], ["N", 0.0, 0.0, 0.4274], ["N", 0.1667, 0.3333, 0.4274], ["N", 0.3333, 0.6667, 0.4274], ["N", 0.3333, 0.1667, 0.4274], ["N", 0.5, 0.5, 0.4274], ["N", 0.6667, 0.8333, 0.4274], ["N", 0.5, 0.0, 0.4274], ["N", 0.6667, 0.3333, 0.4274], ["N", 0.8333, 0.6667, 0.4274], ["N", 0.8333, 0.1667, 0.4274], ["Ga", 0.0, 0.5, 0.3848], ["Ga", 0.1667, 0.8333, 0.3848], ["Ga", 0.0, 0.0, 0.3848], ["Ga", 0.1667, 0.3333, 0.3848], ["Ga", 0.3333, 0.6667, 0.3848], ["Ga", 0.3333, 0.1667, 0.3848], ["Ga", 0.5, 0.5, 0.3848], ["Ga", 0.6667, 0.8333, 0.3848], ["Ga", 0.5, 0.0, 0.3848], ["Ga", 0.6667, 0.3333, 0.3848], ["Ga", 0.8333, 0.6667, 0.3848], ["Ga", 0.8333, 0.1667, 0.3848], ["N", 0.1667, 0.6667, 0.3709], ["N", 0.3333, 1.0, 0.3709], ["N", 0.1667, 0.1667, 0.3709], ["N", 0.3333, 0.5, 0.3709], ["N", 0.5, 0.8333, 0.3709], ["N", 0.5, 0.3333, 0.3709], ["N", 0.6667, 0.6667, 0.3709], ["N", 0.8333, 1.0, 0.3709], ["N", 0.6667, 0.1667, 0.3709], ["N", 0.8333, 0.5, 0.3709], ["N", 0.0, 0.8333, 0.3709], ["N", 1.0, 0.3333, 0.3709], ["H", 0.3333, 1.0, 0.3486], ["H", 0.1667, 0.1667, 0.3486], ["H", 0.3333, 0.5, 0.3486], ["H", 0.5, 0.8333, 0.3486], ["H", 0.6667, 0.6667, 0.3486], ["H", 0.6667, 0.1667, 0.3486], ["H", 0.8333, 0.5, 0.3486], ["H", 0.0, 0.8333, 0.3486], ["H", 1.0, 0.3333, 0.3486], ["Ga", 0.0011, 0.5044, 0.9988], ["Ga", 0.1625, 0.8327, 0.996], ["Ga", 0.9964, 0.9993, 0.0004], ["Ga", 0.1633, 0.3309, 0.0073], ["Ga", 0.3271, 0.6648, 0.9972], ["Ga", 0.3333, 0.1692, 0.9985], ["Ga", 0.4944, 0.5067, 0.0025], ["Ga", 0.6694, 0.83, 0.9992], ["Ga", 0.4954, 0.9909, 0.9992], ["Ga", 0.6635, 0.321, 0.9995], ["Ga", 0.8084, 0.6389, 0.0031], ["Ga", 0.8298, 0.1667, 0.9992], ["N", 0.1662, 0.6713, 0.0129], ["N", 0.3276, 0.9988, 0.0121], ["N", 0.1659, 0.1645, 0.0146], ["N", 0.3243, 0.5006, 0.0153], ["N", 0.4979, 0.8238, 0.0132], ["N", 0.5003, 0.3359, 0.0129], ["N", 0.6613, 0.6661, 0.0167], ["N", 0.8317, 0.001, 0.0139], ["N", 0.6609, 0.1568, 0.0146], ["N", 0.8297, 0.4855, 0.0152], ["N", 0.9879, 0.8215, 0.0114], ["N", 0.9978, 0.3349, 0.0137], ["Ga", 0.1674, 0.6681, 0.0555], ["Ga", 0.3324, 0.9992, 0.0553], ["Ga", 0.1671, 0.165, 0.0574], ["Ga", 0.3335, 0.5023, 0.0576], ["Ga", 0.5, 0.8317, 0.0556], ["Ga", 0.5007, 0.3335, 0.0559], ["Ga", 0.6664, 0.6679, 0.0578], ["Ga", 0.8323, 0.9999, 0.0562], ["Ga", 0.6656, 0.165, 0.0564], ["Ga", 0.8329, 0.4973, 0.057], ["Ga", 0.999, 0.8312, 0.0552], ["Ga", 0.9977, 0.3338, 0.0568], ["N", 0.0, 0.5, 0.0705], ["N", 0.1667, 0.8333, 0.0705], ["N", 0.0, 0.0, 0.0705], ["N", 0.1667, 0.3333, 0.0705], ["N", 0.3333, 0.6667, 0.0705], ["N", 0.3333, 0.1667, 0.0705], ["N", 0.5, 0.5, 0.0705], ["N", 0.6667, 0.8333, 0.0705], ["N", 0.5, 0.0, 0.0705], ["N", 0.6667, 0.3333, 0.0705], ["N", 0.8333, 0.6667, 0.0705], ["N", 0.8333, 0.1667, 0.0705], ["Ga", 0.0, 0.5, 0.1131], ["Ga", 0.1667, 0.8333, 0.1131], ["Ga", 0.0, 0.0, 0.1131], ["Ga", 0.1667, 0.3333, 0.1131], ["Ga", 0.3333, 0.6667, 0.1131], ["Ga", 0.3333, 0.1667, 0.1131], ["Ga", 0.5, 0.5, 0.1131], ["Ga", 0.6667, 0.8333, 0.1131], ["Ga", 0.5, 0.0, 0.1131], ["Ga", 0.6667, 0.3333, 0.1131], ["Ga", 0.8333, 0.6667, 0.1131], ["Ga", 0.8333, 0.1667, 0.1131], ["N", 0.1667, 0.6667, 0.1271], ["N", 0.3333, 1.0, 0.1271], ["N", 0.1667, 0.1667, 0.1271], ["N", 0.3333, 0.5, 0.1271], ["N", 0.5, 0.8333, 0.1271], ["N", 0.5, 0.3333, 0.1271], ["N", 0.6667, 0.6667, 0.1271], ["N", 0.8333, 1.0, 0.1271], ["N", 0.6667, 0.1667, 0.1271], ["N", 0.8333, 0.5, 0.1271], ["N", 0.0, 0.8333, 0.1271], ["N", 1.0, 0.3333, 0.1271], ["Ga", 0.1667, 0.6667, 0.1697], ["Ga", 0.3333, 1.0, 0.1697], ["Ga", 0.1667, 0.1667, 0.1697], ["Ga", 0.3333, 0.5, 0.1697], ["Ga", 0.5, 0.8333, 0.1697], ["Ga", 0.5, 0.3333, 0.1697], ["Ga", 0.6667, 0.6667, 0.1697], ["Ga", 0.8333, 1.0, 0.1697], ["Ga", 0.6667, 0.1667, 0.1697], ["Ga", 0.8333, 0.5, 0.1697], ["Ga", 0.0, 0.8333, 0.1697], ["Ga", 1.0, 0.3333, 0.1697], ["N", 0.0, 0.5, 0.1836], ["N", 0.1667, 0.8333, 0.1836], ["N", 0.0, 0.0, 0.1836], ["N", 0.1667, 0.3333, 0.1836], ["N", 0.3333, 0.6667, 0.1836], ["N", 0.3333, 0.1667, 0.1836], ["N", 0.5, 0.5, 0.1836], ["N", 0.6667, 0.8333, 0.1836], ["N", 0.5, 0.0, 0.1836], ["N", 0.6667, 0.3333, 0.1836], ["N", 0.8333, 0.6667, 0.1836], ["N", 0.8333, 0.1667, 0.1836], ["Ga", 0.0, 0.5, 0.2262], ["Ga", 0.1667, 0.8333, 0.2262], ["Ga", 0.0, 0.0, 0.2262], ["Ga", 0.1667, 0.3333, 0.2262], ["Ga", 0.3333, 0.6667, 0.2262], ["Ga", 0.3333, 0.1667, 0.2262], ["Ga", 0.5, 0.5, 0.2262], ["Ga", 0.6667, 0.8333, 0.2262], ["Ga", 0.5, 0.0, 0.2262], ["Ga", 0.6667, 0.3333, 0.2262], ["Ga", 0.8333, 0.6667, 0.2262], ["Ga", 0.8333, 0.1667, 0.2262], ["N", 0.1667, 0.6667, 0.2402], ["N", 0.3333, 1.0, 0.2402], ["N", 0.1667, 0.1667, 0.2402], ["N", 0.3333, 0.5, 0.2402], ["N", 0.5, 0.8333, 0.2402], ["N", 0.5, 0.3333, 0.2402], ["N", 0.6667, 0.6667, 0.2402], ["N", 0.8333, 1.0, 0.2402], ["N", 0.6667, 0.1667, 0.2402], ["N", 0.8333, 0.5, 0.2402], ["N", 0.0, 0.8333, 0.2402], ["N", 1.0, 0.3333, 0.2402], ["H", 0.3333, 1.0, 0.2624], ["H", 0.1667, 0.1667, 0.2624], ["H", 0.3333, 0.5, 0.2624], ["H", 0.5, 0.8333, 0.2624], ["H", 0.6667, 0.6667, 0.2624], ["H", 0.6667, 0.1667, 0.2624], ["H", 0.8333, 0.5, 0.2624], ["H", 0.0, 0.8333, 0.2624], ["H", 1.0, 0.3333, 0.2624], ["O", 0.3021, 0.6548, 0.9568], ["Y", 0.3946, 0.8304, 0.6813], ["O", 0.4812, 0.9506, 0.9611], ["O", 0.3353, 0.0264, 0.9056], ["O", 0.3398, 0.7411, 0.8817], ["O", 0.1835, 0.4178, 0.8443], ["O", 0.7418, 0.5681, 0.9657], ["Sm", 0.6042, 0.8558, 0.7383], ["Sm", 0.8267, 0.2285, 0.7461], ["O", 0.8612, 0.6157, 0.718], ["Y", 0.8721, 0.0014, 0.7961], ["Y", 0.0489, 0.4086, 0.8043], ["Sm", 0.6429, 0.2839, 0.8524], ["O", 0.4711, 0.5323, 0.9645], ["O", 0.4876, 0.4364, 0.7129], ["O", 0.5764, 0.823, 0.8198], ["O", 0.3032, 0.818, 0.8204], ["O", 0.3414, 0.6579, 0.6532], ["O", 0.5013, 0.9779, 0.6474], ["O", 0.1811, 0.3303, 0.6537], ["O", 0.9427, 0.9135, 0.9103], ["Sm", 0.2055, 0.0555, 0.6717], ["O", 0.7393, 0.785, 0.8658], ["Y", 0.4986, 0.9663, 0.7975], ["O", 0.0042, 0.5279, 0.9593], ["O", 0.9977, 0.5843, 0.8114], ["O", 0.7316, 0.7789, 0.7048], ["Y", 0.9986, 0.2766, 0.873], ["Sm", 0.9897, 0.317, 0.6795], ["O", 0.9888, 0.451, 0.7597], ["Sm", 0.6099, 0.1761, 0.674], ["O", 0.8819, 0.3401, 0.8425], ["Y", 0.2674, 0.9383, 0.7402], ["O", 0.0092, 0.0141, 0.961], ["O", 0.8991, 0.0749, 0.8442], ["O", 0.1257, 0.0103, 0.7178], ["O", 0.8095, 0.1748, 0.9004], ["Sm", 0.495, 0.7021, 0.9323], ["Y", 0.3112, 0.918, 0.8636], ["Sm", 0.3473, 0.3705, 0.8693], ["Sm", 0.9881, 0.9373, 0.8622], ["O", 0.425, 0.098, 0.7091], ["O", 0.3971, 0.1846, 0.6487], ["O", 0.2057, 0.7628, 0.7076], ["O", 0.7493, 0.8087, 0.7681], ["O", 0.6337, 0.327, 0.9006], ["O", 0.8801, 0.6077, 0.9081], ["Y", 0.1127, 0.1899, 0.7415], ["Y", 0.6735, 0.6701, 0.817], ["O", 0.6178, 0.5154, 0.7785], ["O", 0.4934, 0.5127, 0.9057], ["Sm", 0.5352, 0.3936, 0.9432], ["O", 0.8444, 0.1878, 0.9599], ["O", 0.1824, 0.8543, 0.6522], ["O", 0.8131, 0.155, 0.6511], ["Sm", 0.9109, 0.7602, 0.945], ["Y", 0.162, 0.667, 0.926], ["Sm", 0.8487, 0.5369, 0.7691], ["Y", 0.1791, 0.0657, 0.9272], ["O", 0.6897, 0.3848, 0.6519], ["O", 0.5194, 0.5391, 0.6511], ["O", 0.6133, 0.9704, 0.6987], ["O", 0.7047, 0.8245, 0.9594], ["Y", 0.6999, 0.597, 0.885], ["O", 0.0722, 0.0234, 0.7764], ["O", 0.5418, 0.0498, 0.8467], ["Sm", 0.205, 0.6146, 0.7443], ["O", 0.3358, 0.2004, 0.9589], ["O", 0.4111, 0.6603, 0.7175], ["O", 0.1416, 0.1919, 0.8929], ["O", 0.994, 0.2196, 0.7779], ["O", 0.9182, 0.107, 0.713], ["Sm", 0.8425, 0.3704, 0.929], ["O", 0.8582, 0.6966, 0.6518], ["O", 0.6962, 0.3074, 0.7666], ["O", 0.0169, 0.4989, 0.6519], ["Sm", 0.0151, 0.6638, 0.6777], ["O", 0.8997, 0.8243, 0.8181], ["Y", 0.3539, 0.6516, 0.835], ["O", 0.3237, 0.2956, 0.7605], ["Sm", 0.8014, 0.9631, 0.676], ["O", 0.7478, 0.5275, 0.8465], ["O", 0.2779, 0.5475, 0.7858], ["O", 0.6422, 0.2753, 0.96], ["Sm", 0.9153, 0.8311, 0.7365], ["O", 0.3969, 0.8449, 0.7568], ["Sm", 0.2927, 0.1827, 0.8044], ["Y", 0.3494, 0.493, 0.6818], ["O", 0.697, 0.0312, 0.7731], ["O", 0.7998, 0.3057, 0.7029], ["Sm", 0.5457, 0.0786, 0.924], ["O", 0.0821, 0.7823, 0.8642], ["O", 0.1957, 0.0179, 0.8368], ["O", 0.6195, 0.9167, 0.911], ["O", 0.443, 0.2776, 0.8419], ["Sm", 0.5098, 0.2734, 0.7432], ["Sm", 0.4441, 0.5224, 0.7563], ["Sm", 0.6744, 0.9508, 0.8629], ["O", 0.1388, 0.8326, 0.9546], ["Sm", 0.6804, 0.5529, 0.6828], ["O", 0.3879, 0.0838, 0.7781], ["Sm", 0.0993, 0.8212, 0.8071], ["Y", 0.9597, 0.5629, 0.8603], ["O", 0.0373, 0.4769, 0.8976], ["Y", 0.8324, 0.0207, 0.9332], ["O", 0.481, 0.5551, 0.8423], ["O", 0.1654, 0.3977, 0.7162], ["O", 0.0685, 0.7614, 0.7594], ["O", 0.0024, 0.0133, 0.6511]]}, "definitions": "The barrier for holes is the channel's valence edge less the insulator's, and that for electrons is the insulator's conduction edge less the channel's. By our own rule, the glass's valence edge passes over one filled level for every 20 anions, which in oxides usually puts it 0.2 to 0.7 eV under the highest, and with nitrogen can put it further. Its conduction edge passes over up to as many empty levels that are spread over fewer than ten atoms.", "notes_on_the_results": {"known_limit": "Against 12 measured cases on GaN and SiC, ten of this method's conduction edges were within about 0.8 eV, as often high as low. MgO's was about 3 eV too low, and that of an oxide of Al and Ti 1.5 eV too high. So a change in the barrier for electrons between insulators was no better than predicting none. Where our DFT code holds a lanthanide's 4f shell in the core, it uses pslibrary's PAW files with an added f projector. That projector was set by agreement with VASP, so a repeat in VASP isn't wholly independent. "}, "run_times": ["r²SCAN and HSE06 on the channel's crystal in our DFT code (4 atoms): 11 s on 16 vCPUs (Intel Xeon).", "melt, quench and vibrations of the glass with PET-MAD, 6 runs (100 atoms): 1,349 to 2,291 s each on 4 vCPUs (AMD EPYC).", "r²SCAN relaxation of the glass in our DFT code, 6 runs (100 atoms): 119 to 836 s each on 16 vCPUs (AMD EPYC, Intel Xeon).", "levels of the glass in our DFT code, once with HSE06 and twice with dielectric-dependent PBE0, 6 runs (100 atoms): 245 to 994 s each on 16 vCPUs (AMD EPYC, Intel Xeon).", "melt and quench of the insulator on the channel with PET-MAD, 10 runs (277 atoms): 1,003 to 1,555 s each on 16 vCPUs (AMD EPYC).", "r²SCAN relaxation of the stack in our DFT code, 10 runs (367 atoms): 505 to 1,179 s each on 16 vCPUs (AMD EPYC, Intel Xeon)."]}